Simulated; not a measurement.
{"formula": "LiBa2Fe2N3", "space_group": "C2/c", "property": "altermagnetism and spin splitting", "method": {"name": "r²SCAN", "program": "dft", "known_error": "Its classing of a given order agreed with a second analysis for all 137 antiferromagnets in our tests, so it is as sure as the calculated order and structure."}, "notes": ["The remaining notes are on the crystal's structure and ground state.", "r²SCAN can choose the wrong magnetic order, or give one to a crystal that really has none."], "caution": "The crystal's structure or ground state is in some doubt; see the notes after the results.", "structure": {"cell": {"a": 6.877, "b": 11.785, "c": 6.779, "beta": 92.52}, "sites": [["Li", "4e", 0, 0.187, 0.25], ["Ba", "8f", 0.2461, 0.0689, 0.9018], ["Fe", "8f", 0.1347, 0.294, 0.6069], ["N", "4e", 0, 0.5991, 0.25], ["N", "8f", 0.1368, 0.1449, 0.5017]], "relaxed_in": "r²SCAN", "starting_structure": "a calculated one from the Materials Project"}, "values": {"is_altermagnet": false, "largest_spin_moment_within_a_sphere_μB": 2.48, "best_other_order_less_best_altermagnet_meV_per_magnetic_atom": -333}, "ground_state": {"method": "r²SCAN", "program": "dft", "energy_above_hull_meV_per_atom": 0, "magnetic_order": "antiferromagnetic"}, "notes_on_the_results": {"notes": ["In the calculated order, spins are opposed in all of the Fe–Fe pairs at 2.43 Å and in all at 2.74 Å. The real crystal's pattern can be another.", "It isn't an altermagnet, since an inversion takes one spin's atoms to the other's, which makes the two spins' bands the same at every k-point. Of the orders that were searched, the best altermagnet lies 333 meV per Fe higher. That compares the best order of each sort on the structure and k-points of the search's rougher runs, and so leaves out what each gains by relaxing.", "The remaining notes are on the crystal's structure and ground state.", "Without a U, the gap in r²SCAN of a compound with moments on an open d shell can be several times too narrow."]}}